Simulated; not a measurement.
{"formula": "CrCl3", "space_group": "C2/m", "property": "relaxed structure and ground state", "method": {"name": "optB88-vdW", "program": "VASP 6.6.1", "in_general": "The crystal is relaxed with density functional theory in VASP, a plane-wave PAW code, using optB88-vdW, a nonlocal van der Waals functional, with spin. DFT starts from a learned potential's guess (PET-MAD or PET-OMat) where that lies near the starting structure, and from the starting structure too where the guess goes far. A few collinear magnetic orders are tried wherever a moment survives, and the relaxation keeps the starting symmetry unless such an order lowers it. All this is at 0 K, for perfectly ordered crystals, without zero-point energy, spin–orbit coupling or a Hubbard U. VASP gives the energies, forces and stresses, and our own optimiser moves the atoms and the cell, with the stress corrected for the finite cutoff.", "caveats": ["This functional's exchange is a GGA's, which makes a magnetic insulator's gap far too narrow, or closes it. In our test rev-vdW-DF2 gave NiCl₂ 1.0 eV, where HSE06 gave 4.2.", "An early structure has it in P3₂12. This is the accepted one at room temperature, in C2/m."]}, "notes": ["This functional's exchange is a GGA's, which makes a magnetic insulator's gap far too narrow, or closes it. In our test rev-vdW-DF2 gave NiCl₂ 1.0 eV, where HSE06 gave 4.2."], "caution": "Some of these results are doubtful; see the notes after them.", "structure": {"cell": {"a": 5.99, "b": 10.368, "c": 6.08, "beta": 108.65}, "sites": [["Cr", "4g", 0, 0.1666, 0], ["Cl", "4i", 0.2214, 0, 0.234], ["Cl", "8j", 0.2512, 0.3237, 0.2312]], "relaxed_in": "optB88-vdW", "starting_structure": "a calculated one from the Materials Project", "before_relaxation": {"space_group": "C2/m", "cell": {"a": 6, "b": 10.383, "c": 6.29, "beta": 107.49}, "sites": [["Cr", "4g", 0, 0.1667, 0], ["Cl", "4i", 0.2135, 0, 0.2234], ["Cl", "8j", 0.2481, 0.3222, 0.2224]]}}, "values": {"volume_Å3_per_atom": 22.36, "density_g_per_cm3": 2.94, "formation_energy_eV_per_atom": -1.394, "band_gap_eV": 1.61, "least_direct_gap_eV": 1.71, "magnetic_order": "ferromagnetic", "net_spin_moment_μB_per_formula_unit": 3.0, "largest_atomic_spin_moment_μB": 2.67}, "notes_on_the_results": {"notes": ["Relaxed CrCl₃: space group C2/m, 8 atoms in the primitive cell, 22.36 Å³ per atom, 2.94 g/cm³", "Neighbours: Cr has 6 Cl (2 at 2.35 and 4 at 2.36 Å) [CrCl₆ octahedron, angles 85 to 93°]. Cl1 has 2 Cr at 2.36 Å (94° apart). Cl2 has 2 Cr at 2.35 and 2.36 Å (95° apart). The shortest Cr–Cr distance is 3.45 Å.", "The strongest bonds, judged by their lengths, form layers, and the shortest contact between those is Cl–Cl at 3.61 Å.", "Formation energy: −1.394 eV per atom, from antiferromagnetic bcc Cr (space group Im-3m) and Cl₂ molecules.", "Magnetism: undecided, since the lowest states are too close to rank with confidence. One has opposed spins and no net moment, and the results here are for another, which is ferromagnetic, with a net moment of 3.00 μB per formula unit (μ₀M = 0.391 T). The moments within atomic spheres, whose radii are about 0.4 of each atom's shortest bond and so grow with it, are Cr 2.67 μB.", "No state is clearly lower than this one, of those found from 15 collinear starts. On the structure relaxed from parallel spins, rougher runs with fewer k-points give the states these energies in meV per Cr, by the share of Cr–Cr pairs that are opposed: none at 3.46 Å, half at 6.08 Å and half at 6.11 Å, −0.2; none at 3.46 Å, all at 6.08 Å and all at 6.11 Å, −0.2; parallel, 0; 1/3 at 3.46 Å, none at 6.08 Å and none at 6.11 Å, +1.9; all at 3.46 Å, all at 6.08 Å and none at 6.11 Å, +5.8. With each relaxed and with the full k-points, the best other state lies 0.2 meV per Cr lower. That is within these runs' error, and here parallel spins are shown. The gap depends on the order: in optB88-vdW and on the same k-points, the other state, with opposed spins and no net moment, has a gap that is 0.05 eV wider. In the rougher runs, an opposed order at +5.8 meV per Cr has a gap in optB88-vdW that is 0.29 eV wider than parallel spins'. The list leaves out further states, from +2.0 up.", "Band gap (optB88-vdW): 1.61 eV, indirect, from the zone-boundary point k = (0, 1, 0) to a point near k = (0.14, 1, 0.36). Both edges belong to the majority spin. The least direct gap within one spin is 1.71 eV, at the zone-boundary point k = (0, 1, 0). Here k is in the reciprocal axes of the conventional cell."]}, "run_times": {"this_calculation": ["VASP, optB88-vdW single point, 9 runs (8 atoms, light settings): from 23 s (3×3×3 k-mesh) to 73 s (36 k-points, spin-polarised) on 16 vCPUs (AMD EPYC), summing to 7.1 min.", "VASP, optB88-vdW single point, 12 runs (spin-polarised, light settings): from 47 s (16 atoms, 12 k-points) to 2.4 min (32 atoms, 6 k-points) on 32 vCPUs, summing to 15 min.", "The learned potential PET-OMat, finite-difference Hessian to precondition DFT's relaxation, 5 runs: from 10 s (8 atoms) to 12 s (32 atoms) on 4 vCPUs (AMD EPYC), summing to 56 s.", "VASP, optB88-vdW relaxation, 4 runs (8 atoms, spin-polarised): from 2.2 min (3×3×3 k-mesh, 3 steps) to 10 min (120 k-points, 3 steps) on 16 vCPUs, summing to 25 min.", "VASP, optB88-vdW relaxation (32 atoms, 30 k-points, spin-polarised, 3 steps): 18 min on 32 vCPUs (Intel Xeon).", "VASP, optB88-vdW single point with band energies (8 atoms, 120 k-points, bands at 142 k-points, spin-polarised): 5.4 min on 16 vCPUs (AMD EPYC).", "Together these used 28 vCPU-hours."]}}